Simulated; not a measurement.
{"formula": "TiPd2In2", "space_group": "Pmmn", "property": "optical response and colour of a metal", "method": {"name": "r²SCAN", "program": "dft", "known_error": "In our tests on 21 metals, its reflectance near 633 nm missed the measured one by 4 percentage points in the median, but by 19 to 28 in copper, TiN and AuAl₂, and in an earlier test by 38 in VN."}, "notes": ["The spectrum is that of independent particles, without local fields or spin–orbit coupling. The free electrons' damping isn't calculated, but taken as 0.1 eV. The transitions between bands are smeared by 0.1 eV, and their lifetimes, which would smooth peaks and dips, are left out.", "A reflectance is a flat surface's at normal incidence, and the colour is that of its mirror reflection in daylight. They and ε are means over polarisations. The film is free-standing and has that mean ε, and the sunlight is AM1.5G. The sphere is far smaller than the wavelength, and a value for a range is a mean over photon energy.", "The lowest plasmon is taken as the first energy at which ε₁ rises through zero with an ε₂ under 2, or under 5 if that zero is sharp. The strongest peak of energy loss can lie far higher. Over 8 eV ε₁ often grazes zero, so the plasmon can be many eV wide, and another zero could have counted. Its energy hasn't been tested against measurement."], "structure": {"origin_choice": 2, "cell": {"a": 4.463, "b": 4.544, "c": 9.395}, "sites": [["Ti", "2a", 0.25, 0.25, 0.1689], ["Pd", "2b", 0.25, 0.75, 0.0029], ["Pd", "2b", 0.25, 0.75, 0.6773], ["In", "2a", 0.25, 0.25, 0.4978], ["In", "2a", 0.25, 0.25, 0.8274]], "relaxed_in": "r²SCAN", "starting_structure": "a calculated one from the Alexandria database"}, "values": {"unscreened_plasma_energy_of_free_electrons_eV": 3.59, "least_unscreened_plasma_energy_over_polarisations_eV": 1.74, "polarisation_of_plasmon_and_onset": "along b", "lowest_plasmon_eV": 11.94, "interband_onset_eV": null, "reflectance_percent": {"450 nm": 51, "550 nm": 54, "633 nm": 57, "650 nm": 57}, "permittivity_at_633_nm": {"ε1": -0.55, "ε2": 21}, "interband_ε2": {"0.5 eV": 50, "0.75 eV": 37, "1 eV": 27, "1.25 eV": 28, "1.5 eV": 36, "2 eV": 21, "3 eV": 16, "5 eV": 6.5}, "plasmonic_quality_−ε1/ε2_at_633_nm": 0.03, "colour_CIELAB": {"L*": 79, "a*": 0, "b*": 2, "C*": 2}, "sunlight_absorbed_by_an_opaque_piece_percent": 42, "daylight_through_a_10_nm_film_percent": 22, "width_of_hyperbolic_range_eV": 0.03, "absorption_of_a_small_sphere_in_water_um2_per_um3": {"400 to 700 nm": 14, "700 to 1350 nm": 4.9}, "mean_interband_ε2_from_800_to_2500_nm": 35}, "ground_state": {"method": "r²SCAN", "program": "dft", "energy_above_hull_meV_per_atom": 43, "magnetic_order": "none"}, "notes_on_the_results": {"notes": ["The free electrons' plasma energy is 3.59 eV (4.0 along a, 4.5 along b and 1.7 along c). The plasmon is given for light polarised along b, where the crystal conducts best. That polarisation's ε₁ first rises through zero at 1.13 eV, but with an ε₂ of 17 that is too damped to count as a plasmon. The lowest zero that is sharp, or has little loss, is the plasmon at 11.94 eV.", "Up to 8 eV, the mean ε₂ of the transitions between bands has a local peak of 36 at 1.5 eV. For light polarised along b, the ε₂ of the transitions between bands is already over 1 at 0.3 eV, the lowest energy that is looked at, so no onset is given. A clear window, in which it stays under 1 just above the plasmon, is looked for only where the plasmon lies under 5 eV.", "At 633 nm, by axis, ε is −1.6 + 20i along a, 7.2 + 24i along b and −7.2 + 20i along c. Depending on the polarisation, it reflects 56% along a, 53% along b and 62% along c, a contrast of 9 points.", "The absorption of a small sphere of it in water has no strong, clear peak between 0.5 and 5 eV, but rises to 82 μm² per μm³ by 5 eV. The sphere's plasmon needs ε₁ near −3.5 and a small ε₂.", "From 0.3 eV, the lowest energy that is looked at, to 1.29 eV, ε₁ is negative for one polarisation and positive for another, and that is the widest of several such stretches. But to count as hyperbolic it has to be larger in size than ε₂ in both, and no such range is 0.05 eV wide. Within that stretch it comes nearest at 0.39 eV, where ε is −35 + 73i along a, −88 + 84i along b and 35 + 33i along c."]}, "run_times": {"this_property": ["r²SCAN single point with independent-particle optics (10 atoms, 294 k-points, 147-point k-mesh for the optics, 162 bands, k·p interpolation between the k-points): 2.6 min on 4 vCPUs (AMD EPYC)."]}}